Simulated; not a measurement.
{"material": "amorphous Al₇₅Ge₂₀Zr₅ oxide", "family": "silicate glasses and oxynitrides", "design": {"base": "Al", "second": "Ge", "second_percent": 20, "third": "Zr", "third_percent": 5, "fourth": null, "fourth_percent": 0, "nitrogen": 0}, "nominal_atomic_percent": {"Al": 28.57, "Ge": 7.62, "O": 61.9, "Zr": 1.9}, "method": "One cell of this glass, which learned potentials quenched from the melt and DFT then relaxed. One cell's values scatter about the glass's. Springs kept the hot anions from pairing. So fast a quench leaves more disorder than a real glass has, and the composition may really crystallise or unmix. VASP then calculated the cells in r²SCAN+rVV10 at one k-point, without spin. A cell counts as relaxed if no force is over 0.15 eV/Å. A learned potential proposes how the ions follow a strain or a field, and directions in which it slides are pinned. That can leave one cell's modulus a fifth too high. The moduli are Voigt's averages, an upper bound. Neighbours are counted within 1.32 times the cation's usual distance to its three nearest anions, and their means are over the cations. The mean bond length averages each kind of bond's median. The formation energy is from the elements' crystals and molecules, whose runs had their own cutoff and k-meshes, with no correction. The electrons' responses are plain r²SCAN's. The spectrum is of independent electrons on a finer mesh, with the empty bands raised by HSE06's shift. Tauc's line is fitted where α is 30,000 to 200,000 per cm, and no gap is given where it ends well below the cells' lowest transitions. The index is at 633 nm, from ε∞ in a finite field, with that spectrum's dispersion.", "check_against_measurements": {"summary": "Against measurements on dense films and bulk glasses of oxides and oxynitrides, this method's mean error, and its root-mean-square error in a change, were: density 1% low and 5% (45 cases); Young's modulus 18% low and 21% (29 cases); index 1% high and 3% (34 cases); dielectric constant κ 3% low and 37% (76 cases); Tauc gap 13% low and 23% (31 cases, and 1 with no value). Over amorphous materials of all sorts, they were 1% high and 2% for 50 bond lengths, and 1% high and 13% for 53 coordination numbers. No formation energy or thermal conductivity was compared.", "properties": {"density": {"bar": "met", "least_change_taken_as_resolved": "12%"}, "Young's modulus": {"bar": "missed, with an error in a change of 21% (23% among films), against a bar of 11% and 64% for predicting no change", "least_change_taken_as_resolved": "26%"}, "refractive index": {"bar": "missed, with an error in a change of 4.1% among films, against a bar of 3.5% and 19% for predicting no change", "least_change_taken_as_resolved": "7%"}, "dielectric constant κ": {"bar": "missed, with an error in a change of 37% (45% among films), against a bar of 15% and 90% for predicting no change", "least_change_taken_as_resolved": "45%"}, "Tauc gap": {"bar": "missed, with an error in a change of 23%, against a bar of 9% and 39% for predicting no change", "least_change_taken_as_resolved": "26%"}, "mean bond length": {"bar": "missed, with an error in a change of 2.7% among films, against a bar of 2% and 22% for predicting no change", "least_change_taken_as_resolved": "4%"}, "mean coordination number": {"bar": "missed, with an error in a change of 13% (15% among films), against a bar of 10% and 69% for predicting no change", "least_change_taken_as_resolved": "17%"}}}, "atoms_in_the_cell": {"Al": 28, "Ge": 8, "O": 62, "Zr": 2}, "density_g_per_cm3": 3.613, "youngs_modulus_gpa": 121.975, "mean_coordination": 4.658, "mean_bond_length_angstrom": 1.829, "formation_energy_ev_per_atom": -2.883, "static_dielectric_constant": 9.522, "refractive_index": 1.724, "tauc_gap_ev": 4.978, "bulk_modulus_gpa": 114.784, "shear_modulus_gpa": 46.101, "electronic_dielectric_constant": 2.916, "hse06_gap_between_levels_at_gamma_ev": 4.429, "failures": [], "structure_from_the_learned_potential": {"cubic_cell_side_angstrom": 10.494, "positions_angstrom": {"Al": [[5.32, 1.389, 2.238], [3.482, 7.685, 2.518], [0.698, 6.8, 2.102], [5.539, 7.21, 0.404], [0.043, 9.4, 0.569], [9.029, 3.47, 5.241], [1.851, 7.298, 6.848], [8.187, 0.295, 1.832], [6.834, 3.039, 0.635], [0.109, 10.223, 6.438], [7.433, 0.918, 4.442], [8.565, 7.599, 1.469], [7.404, 8.686, 6.57], [7.459, 5.226, 3.157], [7.631, 6.552, 9.15], [4.694, 7.562, 8.097], [0.326, 5.276, 7.397], [2.655, 0.25, 1.69], [2.22, 9.401, 8.979], [6.498, 2.037, 8.13], [5.879, 3.251, 5.507], [0.204, 1.152, 3.655], [2.169, 3.472, 9.247], [0.065, 1.976, 0.747], [3.335, 4.593, 6.866], [9.731, 8.353, 8.111], [5.465, 4.547, 8.613], [10.484, 4.295, 3.255]], "Ge": [[9.174, 4.58, 0.499], [5.41, 6.348, 5.157], [4.876, 10.273, 9.78], [2.636, 9.61, 4.718], [3.925, 4.271, 1.317], [5.142, 10.342, 6.217], [2.076, 1.732, 6.382], [3.631, 2.869, 3.928]], "O": [[0.837, 9.446, 7.858], [0.886, 2.058, 9.66], [2.69, 9.328, 2.93], [0.788, 5.762, 3.462], [5.028, 8.229, 1.788], [8.934, 0.683, 3.472], [7.582, 2.503, 5.184], [4.535, 7.071, 3.847], [2.153, 2.299, 4.747], [4.509, 9.576, 4.744], [6.247, 0.566, 9.15], [10.333, 2.783, 4.243], [9.135, 9.348, 6.632], [7.712, 9.131, 1.874], [3.294, 4.292, 2.96], [8.646, 5.147, 9.35], [7.624, 4.398, 1.525], [9.692, 4.097, 6.735], [6.271, 4.932, 4.514], [7.306, 7.166, 0.244], [5.229, 3.078, 1.456], [0.847, 10.386, 4.78], [6.226, 3.255, 9.52], [8.94, 2.851, 10.367], [4.485, 6.27, 6.641], [4.385, 0.29, 0.911], [8.214, 1.84, 7.831], [0.707, 4.437, 8.868], [6.709, 7.581, 5.272], [6.175, 3.799, 7.176], [7.021, 1.492, 1.367], [1.068, 1.153, 2.101], [5.397, 1.508, 6.699], [0.372, 1.441, 6.859], [2.906, 7.861, 8.185], [2.706, 3.515, 0.387], [9.712, 6.124, 1.191], [10.393, 3.626, 1.598], [4.114, 3.836, 5.493], [3.563, 1.401, 2.795], [1.889, 5.517, 6.574], [2.538, 2.931, 7.503], [9.588, 0.418, 0.753], [8.027, 7.645, 7.886], [3.715, 4.602, 8.611], [3.495, 0.061, 8.764], [4.954, 8.445, 9.72], [1.769, 9.754, 0.23], [5.876, 6.266, 8.823], [5.576, 8.92, 7.24], [6.335, 0.182, 3.226], [4.793, 5.68, 0.802], [8.871, 4.697, 3.99], [10.245, 8.339, 1.972], [2.11, 8.121, 5.376], [0.156, 7.005, 7.413], [6.942, 10.159, 5.595], [2.308, 6.98, 1.529], [2.995, 0.208, 6.215], [5.383, 2.391, 3.988], [9.744, 8.457, 9.846], [7.502, 6.924, 2.833]], "Zr": [[6.278, 8.609, 3.338], [9.784, 2.731, 8.419]]}}, "structure_relaxed_by_dft": {"cubic_cell_side_angstrom": 10.489, "positions_angstrom": {"Al": [[5.323, 1.38, 2.231], [3.482, 7.672, 2.508], [0.707, 6.799, 2.094], [5.537, 7.207, 0.399], [0.039, 9.401, 0.571], [9.031, 3.474, 5.239], [1.837, 7.297, 6.848], [8.176, 0.292, 1.846], [6.851, 3.032, 0.63], [0.1, 10.221, 6.426], [7.409, 0.927, 4.439], [8.565, 7.592, 1.465], [7.384, 8.694, 6.565], [7.46, 5.215, 3.156], [7.623, 6.556, 9.142], [4.684, 7.561, 8.091], [0.311, 5.281, 7.406], [2.656, 0.248, 1.69], [2.211, 9.402, 8.973], [6.492, 2.041, 8.13], [5.885, 3.252, 5.515], [0.203, 1.153, 3.654], [2.169, 3.478, 9.246], [0.068, 1.971, 0.752], [3.332, 4.597, 6.862], [9.711, 8.362, 8.105], [5.462, 4.55, 8.616], [0.009, 4.288, 3.252]], "Ge": [[9.176, 4.579, 0.495], [5.403, 6.337, 5.155], [4.871, 10.27, 9.772], [2.64, 9.597, 4.704], [3.934, 4.264, 1.319], [5.115, 10.349, 6.214], [2.082, 1.725, 6.392], [3.642, 2.859, 3.936]], "O": [[0.835, 9.445, 7.842], [0.881, 2.057, 9.655], [2.683, 9.311, 2.913], [0.798, 5.763, 3.455], [5.031, 8.22, 1.786], [8.925, 0.689, 3.48], [7.588, 2.507, 5.189], [4.531, 7.057, 3.836], [2.161, 2.29, 4.755], [4.509, 9.568, 4.723], [6.248, 0.563, 9.141], [10.336, 2.781, 4.245], [9.12, 9.346, 6.62], [7.72, 9.118, 1.882], [3.301, 4.288, 2.964], [8.64, 5.153, 9.339], [7.624, 4.399, 1.528], [9.685, 4.099, 6.734], [6.277, 4.924, 4.513], [7.302, 7.163, 0.244], [5.242, 3.073, 1.464], [0.855, 10.386, 4.777], [6.214, 3.252, 9.519], [8.916, 2.847, 10.362], [4.475, 6.272, 6.644], [4.383, 0.288, 0.911], [8.21, 1.832, 7.83], [0.7, 4.433, 8.87], [6.705, 7.575, 5.272], [6.18, 3.81, 7.178], [7.021, 1.486, 1.362], [1.075, 1.158, 2.104], [5.392, 1.525, 6.705], [0.368, 1.441, 6.851], [2.895, 7.862, 8.184], [2.716, 3.499, 0.386], [9.717, 6.129, 1.18], [10.396, 3.619, 1.596], [4.121, 3.846, 5.492], [3.565, 1.396, 2.797], [1.879, 5.516, 6.587], [2.545, 2.932, 7.509], [9.584, 0.422, 0.772], [8.008, 7.657, 7.883], [3.713, 4.606, 8.61], [3.484, 0.072, 8.758], [4.948, 8.441, 9.716], [1.763, 9.757, 0.225], [5.867, 6.272, 8.82], [5.552, 8.915, 7.228], [6.339, 0.173, 3.213], [4.812, 5.669, 0.796], [8.88, 4.694, 3.98], [10.248, 8.334, 1.967], [2.112, 8.108, 5.373], [0.144, 7.009, 7.423], [6.924, 10.169, 5.599], [2.317, 6.961, 1.505], [3.016, 0.201, 6.213], [5.396, 2.364, 4.009], [9.728, 8.473, 9.838], [7.5, 6.912, 2.829]], "Zr": [[6.279, 8.592, 3.337], [9.777, 2.729, 8.419]]}}, "run_times": ["melt and quench on the learned potential PET-MAD-S 1.6 (with VASP's single points, to correct its pressure), 6 runs (97 to 100 atoms): 6,809 to 7,153 s each on 4 vCPUs (AMD EPYC).", "r²SCAN+rVV10 relaxation in VASP, 6 runs (97 to 100 atoms): 329 to 530 s each on 16 vCPUs (AMD EPYC, Intel Xeon).", "r²SCAN response to a field in VASP, 4 runs (97 to 100 atoms): 599 to 2,331 s each on 16 vCPUs (AMD EPYC, Intel Xeon).", "r²SCAN+rVV10 force constants in VASP, 4 runs (97 to 100 atoms): 668 to 944 s each on 16 vCPUs (AMD EPYC, Intel Xeon).", "r²SCAN+rVV10 elastic constants in VASP, 6 runs (97 to 100 atoms): 1,176 to 2,446 s each on 16 vCPUs (AMD EPYC, Intel Xeon).", "HSE06 levels in VASP, 4 runs (97 to 100 atoms): 111 to 287 s each on 16 vCPUs (Intel Xeon).", "r²SCAN optical spectrum in VASP, 4 runs (97 to 100 atoms): 539 to 1,205 s each on 16 vCPUs (AMD EPYC, Intel Xeon)."]}